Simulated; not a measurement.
{"formula": "Zr6PtBi2", "space_group": "P-62m", "property": "orbital make-up of the electronic states", "method": {"name": "r²SCAN, with Löwdin's projections of the states", "program": "our DFT code", "known_error": "In our tests on 61 crystals, our DFT code and VASP agreed within 0.05 eV on a centre and 1 point on a share nine times in ten, but another choice of orbitals often changes a share by 10 to 60% of itself, and typically moves a centre by 0.1 eV, or by 0.3 for an early metal's d and 0.7 for a metal's p."}, "notes": ["Our DFT code projects the states on free atoms' orbitals, made orthogonal by Löwdin's method, and our own script averages over energy, so counts and shares are approximate.", "A shell's centre is the mean energy of the middle 80% of its filled states, over all its element's atoms, and its marks are the means around their 10% and 90% points. Its count includes its share of the bonds, so a formally empty shell has one too.", "Energies are from the Fermi level, and states are counted down to −12 eV, or −17 for Zr 4d, Bi 6s and Bi 6p. A shell may have gaps between its marks, so its centre is a mean and needn't be a level. Weight in a distant band can pull a mark far out, and the centre too.", "Densities of states are of both spins, and are converged to about 5%, except beside narrow peaks and in dips. Those at the Fermi level are averaged over about 0.1 eV, so beside a steep edge they take in its tail.", "The rest of the states lies in shells that aren't named, such as most elements' outer s, or in no orbital, as between the atoms. Most metals' empty p shells aren't projected on, so their neighbours' counts and shares take in part of that weight.", "These states are calculated without spin–orbit coupling, which would split Bi 6p and Pt 5d."], "structure": {"cell": {"a": 7.95, "c": 3.746}, "sites": [["Zr", "3f", 0.4003, 0, 0], ["Zr", "3g", 0.7538, 0, 0.5], ["Pt", "1a", 0, 0, 0], ["Bi", "2d", "1/3", "2/3", 0.5]], "relaxed_in": "r²SCAN", "starting_structure": "a calculated one, made by putting other elements into a structure from the Materials Project or the Crystallography Open Database and relaxing it with the learned potential PET-OMat"}, "values": {"filled_shells": {"Zr 4d": {"electrons_per_atom": 3.1, "centre_eV": -1.74, "lower_mark_eV": -4.6, "upper_mark_eV": -0.4}, "Pt 5d": {"electrons_per_atom": 8.7, "centre_eV": -4.34, "lower_mark_eV": -4.9, "upper_mark_eV": -3.3}, "Bi 6s": {"electrons_per_atom": 1.6, "centre_eV": -11.79, "lower_mark_eV": -12.3, "upper_mark_eV": -9.9}, "Bi 6p": {"electrons_per_atom": 3.6, "centre_eV": -3.56, "lower_mark_eV": -5.0, "upper_mark_eV": -1.5}}, "states_at_the_fermi_level_per_eV_per_atom": 0.63, "mean_states_per_eV_per_atom_in_ranges_from_the_fermi_level": {"−1.5 to 0 eV": 1.02, "−0.3 to 0 eV": 0.63, "0 to 0.3 eV": 0.61, "0 to 1.5 eV": 0.8}, "shares_at_the_fermi_level_percent": {"Zr 4d": 87, "Pt 5d": 3, "Bi 6p": 2, "the rest": 8}, "states_at_the_fermi_level_per_eV_per_atom_of_its_element": {"Zr 4d": 0.82, "Pt 5d": 0.18, "Bi 6s": 0.006, "Bi 6p": 0.056}}, "ground_state": {"method": "r²SCAN", "program": "our DFT code", "energy_above_hull_meV_per_atom": 0, "magnetic_order": "none"}, "notes_on_the_results": {"notes": ["Within 1.5 eV of the Fermi level the density of states, per eV and atom and averaged over about 0.1 eV, is highest (1.49) at the upper end of that range. Within 1.5 eV of the Fermi level it is lowest (0.50) at +0.60 eV."]}, "run_times": {"this_property": ["Our DFT code, r²SCAN single point with density of states (9 atoms, 250 k-points, 1,800-point k-mesh for the density of states): 23 s on 16 vCPUs (AMD EPYC)."]}}